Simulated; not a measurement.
{"material": "amorphous P₀.₆Sc₀.₄O₂.₁ on GaN", "family": "amorphous insulators on GaN and silicon carbide", "design": {"channel": "GaN", "host": "P", "guest": "Sc", "share": 0.4, "nitrogen": 0}, "what": "one cell of amorphous P₀.₆Sc₀.₄O₂.₁", "formula": "Sc14O76P22", "method": "Quenched from the melt with the learned potential PET-MAD, which also gave the vibrations, and relaxed with its cell in r²SCAN (our DFT code). The gap with vibrations is from one snapshot, so its difference from the gap at rest is noisy. A gap is at Γ. It passes over one filled level for every 20 anions, and up to as many empty ones that are spread over fewer than ten atoms. The optical permittivity is from r²SCAN in VASP.", "check_against_measurements": {"summary": "Barriers for holes were compared with 18 photoemission values from three groups, mostly of simple oxides on GaN. A change of insulator within one group's values was 0.63 eV off, against 1.03 eV for predicting no change, but among the metal oxides alone it was hardly better than predicting no change. Barriers for electrons failed the same check (1.6 eV off, no better than no change), and oxynitrides, the interface's own dipole and the other properties are unchecked.", "properties": {"barrier for holes": {"bar": "missed, with an error in a change of 0.63 eV, where 0.5 was allowed and predicting no change gives 1.03", "least_change_taken_as_resolved": "0.65 eV"}}, "failed": {"barrier for electrons": "an error in a change of 1.63 eV, against a bar of 0.50 and 1.60 for predicting no change"}}, "known_limit": "Against 12 measured cases on GaN and SiC, ten of this method's conduction edges were within about 0.8 eV, as often high as low. MgO's was about 3 eV too low, and that of an oxide of Al and Ti 1.5 eV too high. So a change in the barrier for electrons between insulators was no better than predicting none.", "caveats": ["By our own rule, a cell is partly crystallised if its cations' strongest Bragg peak is over half a perfect crystal's. Glassy ones have 0.15 to 0.4 of it, and some lie between.", "The hybrid's gaps of these glasses can miss those of real films by about 2 eV either way. Silica's is 9.9 eV against a measured 8.9 (Afanas'ev and Stesmans, 2000), and MgO's barriers on GaN are 2.3 eV for holes and 0.1 for electrons, against a measured 1.2 and 2.8 (Supardan and colleagues, 2019)."], "quench_ps": 14.7, "partly_crystallised": false, "density_g_cm3": 2.522, "optical_permittivity_zz": 2.6, "gap_ev": {"r2scan": 4.741, "hse06": 6.187, "dielectric_dependent_pbe0": 8.523, "dielectric_dependent_pbe0_with_vibrations": 8.477}, "cations": {"P": {"anions_around": 4.0, "median_bond_angstrom": 1.527}, "Sc": {"anions_around": 5.429, "median_bond_angstrom": 2.051}}, "largest_force_left_ev_angstrom": 0.049, "structure_from_learned_potential": {"lattice_angstrom": [[11.991, 0.0, 0.0], [0.0, 11.991, 0.0], [0.0, 0.0, 11.991]], "sites_fractional": [["O", 0.9032, 0.141, 0.6002], ["P", 0.8792, 0.7374, 0.4456], ["P", 0.1316, 0.4915, 0.7653], ["P", 0.2045, 0.4805, 0.2988], ["Sc", 0.5107, 0.7656, 0.7251], ["O", 0.1003, 0.1858, 0.6884], ["O", 0.0594, 0.257, 0.179], ["O", 0.1892, 0.0449, 0.5527], ["Sc", 0.832, 0.2779, 0.3938], ["O", 0.3914, 0.8234, 0.0053], ["O", 0.4178, 0.0658, 0.5377], ["O", 0.3078, 0.3044, 0.5191], ["P", 0.3196, 0.5167, 0.0919], ["O", 0.8903, 0.8347, 0.8715], ["O", 0.7114, 0.9843, 0.2097], ["O", 0.7544, 0.7984, 0.1433], ["O", 0.4596, 0.0146, 0.9602], ["O", 0.261, 0.6126, 0.0374], ["O", 0.2028, 0.8155, 0.1578], ["P", 0.2373, 0.713, 0.7237], ["Sc", 0.3032, 0.1506, 0.4562], ["Sc", 0.8934, 0.4703, 0.8774], ["P", 0.776, 0.3925, 0.6364], ["P", 0.7053, 0.9076, 0.106], ["O", 0.0169, 0.1042, 0.0129], ["O", 0.1968, 0.7574, 0.836], ["O", 0.7308, 0.5044, 0.9152], ["O", 0.1128, 0.0029, 0.1712], ["O", 0.1907, 0.1955, 0.3331], ["P", 0.8091, 0.4276, 0.1512], ["O", 0.8661, 0.6436, 0.8014], ["Sc", 0.6903, 0.9022, 0.5396], ["O", 0.2009, 0.7851, 0.6258], ["O", 0.7306, 0.7157, 0.9375], ["O", 0.9483, 0.3098, 0.8647], ["O", 0.8564, 0.3596, 0.5383], ["Sc", 0.9133, 0.982, 0.9322], ["O", 0.9233, 0.6718, 0.0042], ["Sc", 0.0131, 0.2808, 0.0169], ["O", 0.3372, 0.2658, 0.8701], ["P", 0.1419, 0.0691, 0.671], ["O", 0.5796, 0.888, 0.0751], ["P", 0.6556, 0.6057, 0.9125], ["Sc", 0.5961, 0.5143, 0.1512], ["O", 0.5978, 0.5059, 0.322], ["O", 1.0, 0.8285, 0.2059], ["O", 0.6007, 0.0126, 0.6278], ["O", 0.7677, 0.9689, 0.0156], ["Sc", 0.8847, 0.7023, 0.1805], ["P", 0.0883, 0.2602, 0.3018], ["O", 0.6932, 0.3808, 0.1212], ["O", 0.4424, 0.0906, 0.742], ["O", 0.784, 0.5553, 0.1605], ["O", 0.9926, 0.2343, 0.3787], ["O", 0.3474, 0.4272, 0.998], ["P", 0.4741, 0.018, 0.6414], ["O", 0.215, 0.0309, 0.7657], ["O", 0.686, 0.4769, 0.6054], ["O", 0.4245, 0.5369, 0.1547], ["O", 0.5951, 0.1431, 0.242], ["O", 0.4833, 0.3985, 0.4647], ["O", 0.15, 0.8966, 0.3451], ["O", 0.1643, 0.3307, 0.9722], ["O", 0.2343, 0.4522, 0.1704], ["O", 0.1727, 0.5961, 0.3157], ["O", 0.7749, 0.1243, 0.3455], ["O", 0.5111, 0.334, 0.264], ["P", 0.9048, 0.0345, 0.6659], ["Sc", 0.1221, 0.8758, 0.5118], ["P", 0.2702, 0.3604, 0.9135], ["O", 0.2276, 0.0692, 0.0049], ["O", 0.5726, 0.6035, 0.007], ["O", 0.0585, 0.5217, 0.8628], ["O", 0.4334, 0.2058, 0.1205], ["O", 0.6445, 0.7605, 0.6223], ["O", 0.8612, 0.4611, 0.7103], ["P", 0.3521, 0.4182, 0.4868], ["Sc", 0.3429, 0.097, 0.8698], ["P", 0.1172, 0.0248, 0.0405], ["O", 0.3137, 0.4377, 0.3576], ["O", 0.6193, 0.99, 0.3962], ["O", 0.787, 0.8228, 0.4242], ["O", 0.0823, 0.9162, 0.9819], ["O", 0.4122, 0.1627, 0.3317], ["O", 0.8324, 0.9415, 0.6254], ["O", 0.5495, 0.8447, 0.8707], ["O", 0.0344, 0.9831, 0.6588], ["O", 0.8527, 0.3785, 0.2589], ["O", 0.7548, 0.2881, 0.7013], ["O", 0.8493, 0.6598, 0.5423], ["P", 0.4767, 0.2058, 0.2339], ["P", 0.86, 0.7178, 0.9042], ["P", 0.1153, 0.8769, 0.2252], ["Sc", 0.9566, 0.2841, 0.697], ["O", 0.9875, 0.799, 0.4794], ["O", 0.8948, 0.0611, 0.791], ["O", 0.433, 0.8968, 0.6598], ["O", 0.1702, 0.5982, 0.7019], ["O", 0.8983, 0.6686, 0.3395], ["O", 0.8971, 0.4078, 0.0571], ["P", 0.5709, 0.392, 0.3687], ["P", 0.6726, 0.0615, 0.3103], ["O", 0.6644, 0.3209, 0.4081], ["O", 0.3319, 0.5146, 0.5569], ["P", 0.4915, 0.8941, 0.9707], ["O", 0.2483, 0.4465, 0.8169], ["Sc", 0.7455, 0.6269, 0.6622], ["Sc", 0.2337, 0.7747, 0.9989], ["O", 0.6088, 0.625, 0.7959], ["O", 0.1125, 0.3933, 0.3267], ["O", 0.0857, 0.4081, 0.6855], ["O", 0.3604, 0.687, 0.7282]]}, "structure_after_r2scan": {"lattice_angstrom": [[11.621, 0.099, -0.481], [0.099, 12.327, 0.194], [-0.481, 0.194, 11.639]], "sites_fractional": [["O", 0.8849, 0.1644, 0.6035], ["P", 0.8821, 0.7601, 0.4572], ["P", 0.1259, 0.5011, 0.759], ["P", 0.1688, 0.4734, 0.2839], ["Sc", 0.5064, 0.7812, 0.7187], ["O", 0.1046, 0.2126, 0.6784], ["O", 0.0346, 0.2328, 0.1796], ["O", 0.2033, 0.0688, 0.5621], ["Sc", 0.8221, 0.2577, 0.4043], ["O", 0.3969, 0.8025, 0.0071], ["O", 0.4396, 0.1067, 0.5673], ["O", 0.2891, 0.3172, 0.4995], ["P", 0.3195, 0.5142, 0.0984], ["O", 0.8977, 0.8246, 0.863], ["O", 0.7136, 0.9611, 0.2193], ["O", 0.7912, 0.7801, 0.1681], ["O", 0.4712, 0.9912, 0.9982], ["O", 0.2454, 0.6064, 0.047], ["O", 0.2386, 0.8206, 0.1767], ["P", 0.2312, 0.719, 0.7296], ["Sc", 0.3196, 0.1625, 0.4558], ["Sc", 0.8869, 0.4663, 0.8755], ["P", 0.739, 0.4111, 0.6097], ["P", 0.7256, 0.8785, 0.1217], ["O", 0.0194, 0.0911, 0.0064], ["O", 0.1896, 0.7533, 0.8429], ["O", 0.7285, 0.5106, 0.92], ["O", 0.1179, 0.9914, 0.18], ["O", 0.1857, 0.1752, 0.3333], ["P", 0.8143, 0.4151, 0.1496], ["O", 0.8671, 0.6358, 0.8068], ["Sc", 0.6833, 0.9117, 0.5378], ["O", 0.1892, 0.7961, 0.6305], ["O", 0.7423, 0.7134, 0.943], ["O", 0.9457, 0.3099, 0.851], ["O", 0.837, 0.3649, 0.5339], ["Sc", 0.9127, 0.9658, 0.9306], ["O", 0.9481, 0.6722, 0.0132], ["Sc", 0.0123, 0.2642, 0.0076], ["O", 0.3433, 0.2713, 0.874], ["P", 0.1525, 0.0989, 0.6765], ["O", 0.5985, 0.8429, 0.0865], ["P", 0.6579, 0.6147, 0.9079], ["Sc", 0.6113, 0.5273, 0.1437], ["O", 0.6085, 0.4776, 0.3094], ["O", 0.0338, 0.8084, 0.2225], ["O", 0.6157, 0.0086, 0.6564], ["O", 0.779, 0.9426, 0.0269], ["Sc", 0.9326, 0.6726, 0.2038], ["P", 0.0772, 0.2402, 0.3046], ["O", 0.6891, 0.3897, 0.1067], ["O", 0.4656, 0.0834, 0.7819], ["O", 0.8079, 0.5401, 0.1686], ["O", 0.9916, 0.2209, 0.393], ["O", 0.3472, 0.4288, 0.0053], ["P", 0.4876, 0.0313, 0.6682], ["O", 0.2247, 0.0637, 0.7839], ["O", 0.6876, 0.5182, 0.5555], ["O", 0.4319, 0.54, 0.1601], ["O", 0.5922, 0.1254, 0.2142], ["O", 0.4505, 0.3916, 0.4077], ["O", 0.1828, 0.8974, 0.3641], ["O", 0.1656, 0.325, 0.9734], ["O", 0.2438, 0.4422, 0.1808], ["O", 0.0878, 0.5646, 0.2499], ["O", 0.774, 0.1087, 0.3456], ["O", 0.5064, 0.3165, 0.2263], ["P", 0.9026, 0.0532, 0.6621], ["Sc", 0.1238, 0.9078, 0.5208], ["P", 0.2708, 0.359, 0.9156], ["O", 0.2374, 0.0617, 0.0218], ["O", 0.5693, 0.6168, 0.9956], ["O", 0.0556, 0.5202, 0.8587], ["O", 0.4188, 0.1872, 0.0885], ["O", 0.636, 0.7738, 0.6141], ["O", 0.8276, 0.4516, 0.7107], ["P", 0.3462, 0.4251, 0.4823], ["Sc", 0.3682, 0.1075, 0.9121], ["P", 0.1252, 0.0154, 0.0466], ["O", 0.2603, 0.4967, 0.385], ["O", 0.6026, 0.9945, 0.3908], ["O", 0.7724, 0.8269, 0.424], ["O", 0.093, 0.9086, 0.9867], ["O", 0.4116, 0.1572, 0.3114], ["O", 0.8398, 0.9638, 0.6031], ["O", 0.5488, 0.8455, 0.8732], ["O", 0.0399, 0.0168, 0.6576], ["O", 0.8478, 0.3515, 0.2606], ["O", 0.6617, 0.327, 0.6473], ["O", 0.8727, 0.6989, 0.5726], ["P", 0.4714, 0.1915, 0.2076], ["P", 0.8729, 0.7118, 0.9077], ["P", 0.1439, 0.8709, 0.2409], ["Sc", 0.9568, 0.3088, 0.6789], ["O", 0.985, 0.838, 0.4708], ["O", 0.8884, 0.0588, 0.7907], ["O", 0.4266, 0.92, 0.6581], ["O", 0.1681, 0.6067, 0.6993], ["O", 0.9047, 0.6773, 0.3661], ["O", 0.8993, 0.3923, 0.055], ["P", 0.5595, 0.3705, 0.3425], ["P", 0.6695, 0.0483, 0.3017], ["O", 0.6427, 0.29, 0.4018], ["O", 0.378, 0.4969, 0.5749], ["P", 0.499, 0.8735, 0.9842], ["O", 0.244, 0.4439, 0.8124], ["Sc", 0.742, 0.642, 0.6516], ["Sc", 0.2325, 0.7703, 0.0116], ["O", 0.612, 0.6383, 0.7836], ["O", 0.1082, 0.3694, 0.3184], ["O", 0.0717, 0.4335, 0.6658], ["O", 0.3593, 0.6978, 0.7345]]}, "run_times": ["r²SCAN and HSE06 on the channel's crystal in our DFT code (4 atoms): 11 s on 16 vCPUs (Intel Xeon).", "melt, quench and vibrations of the glass with PET-MAD, 6 runs (112 atoms): 1,567 to 2,233 s each on 4 vCPUs (AMD EPYC, Intel Xeon).", "r²SCAN relaxation of the glass in our DFT code, 6 runs (112 atoms): 344 to 1,344 s each on 16 vCPUs (Intel Xeon).", "levels of the glass in our DFT code, once with HSE06 and twice with dielectric-dependent PBE0, 6 runs (112 atoms): 433 to 582 s each on 16 vCPUs (Intel Xeon).", "melt and quench of the insulator on the channel with PET-MAD, 10 runs (295 atoms): 1,444 to 1,833 s each on 16 vCPUs (AMD EPYC).", "r²SCAN relaxation of the stack in our DFT code, 10 runs (385 atoms): 438 to 1,100 s each on 16 vCPUs (Intel Xeon)."]}